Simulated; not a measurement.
{"formula": "Fe3P", "space_group": "I-4", "property": "the elastic constants, and the bulk, shear and Young's moduli, in a hybrid", "method": {"name": "small strains in a hybrid, starting from the crystal as relaxed in PBE0", "program": "dft", "run_in": "PBE0", "in_general": "The crystal is strained slightly along each independent direction, in the hybrid that relaxed it and its own magnetic order. Each cell's atoms are relaxed on a coarse k-mesh, and r²SCAN's change of stress on a fine one corrects for that, except in a magnetic or correlated insulator, or where a strain nearly closes r²SCAN's gap. The moduli are Hill's means at 0 K. The DFT code relaxes the crystal and each strained cell's atoms, and gives the stresses. Our own scripts combine them and fit the constants.", "caveats": ["Those differ slightly, which adds to the error of any difference between the runs, and can by itself fail a check."]}, "caution": "Some of these results are doubtful; see the notes after them.", "structure": {"cell": {"a": 9.202, "c": 4.767}, "sites": [["Fe", "8g", 0.045, 0.1417, 0.235], ["Fe", "8g", 0.0786, 0.6056, 0.0174], ["Fe", "8g", 0.1558, 0.7155, 0.4814], ["P", "8g", 0.057, 0.2085, 0.742]], "relaxed_in": "PBE0", "starting_structure": "a calculated one from the Materials Project"}, "values": {"bulk_modulus_in_GPa": null, "shear_modulus_in_GPa": null, "Young's_modulus_in_GPa": null}, "notes_on_the_results": {"notes": ["There are no reliable elastic constants in PBE0. A strained cell lies 1.3 meV per atom higher than it would if its stress were linear in the strain, so the stresses give no reliable elastic constants. That can happen where a strain lets an open shell's orbitals or spins settle into another state, or where the crystal is near an instability.", "A linear fit to the stresses all the same gives, in GPa, C₁₁ = 122, C₁₂ = 99.8, C₁₃ = 54.7, C₃₃ = 173, C₄₄ = 45.4, C₆₆ = 42.5, C₁₆ = 5.6 (atoms relaxed under strains of about 2%, x along a and y in the plane of a and b). Hill's mean of those gives a bulk modulus of 92.7 GPa and a shear modulus of 33.7 GPa. These numbers may be far off, and don't count as results."]}, "run_times": {"this_calculation": ["r²SCAN relaxation in a fixed cell for the elastic constants, 5 runs (16 atoms, 10×10×10 k-mesh, spin-polarised): from 16 min (7 steps) to 2.1 h (9 steps) on 16 vCPUs, summing to 3.8 h.", "PBE0 relaxation in a fixed cell for the elastic constants, 5 runs (16 atoms, 24 k-points, spin-polarised): from 18 min (6 steps) to 2.4 h (22 steps) on 16 vCPUs, summing to 5.0 h.", "r²SCAN single point for the elastic constants, 9 runs (16 atoms, spin-polarised): from 23 s (24 k-points) to 62 s (45 k-points) on 4 vCPUs (Intel Xeon), summing to 6.1 min.", "r²SCAN single point for the elastic constants, 5 runs (16 atoms, 10×10×10 k-mesh, spin-polarised): 7.0 to 24 min each on 16 vCPUs (Intel Xeon), summing to 62 min.", "PBE0 single point for the elastic constants, 4 runs (16 atoms, 45 k-points, spin-polarised): 7.3 to 37 min each on 16 vCPUs, summing to 89 min.", "Together these used 181 vCPU-hours."]}}